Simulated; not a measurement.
{"material": "amorphous SiO₂/largely crystalline HfO₂ with an oxide layer of 50% Ce and 50% Po", "family": "dipole layers between amorphous silica and largely crystalline hafnia", "design": {"dopant": "Ce", "codopant": "Po", "share": 50}, "added_cations_1e14_per_cm2": {"Ce": 3.63, "Po": 3.63}, "method": "Learned potentials made this structure. NEP89 quenched the two films, and PET-MAD relaxed them, and then, with every mass set to 25 u, melted the middle of the stack at 5000 K, held it at 3200 K for 4.5 ps, cooled it to 1400 K in 9 ps and then to 100 K, and relaxed it. r²SCAN at 500 eV (PAW, Γ point, dipole correction) then relaxed it for up to 12 steps, towards 0.12 eV/Å. Atoms tagged 0 stayed where the potentials put them, and those tagged 2 moved as one body. The undoped stacks' and crystalline oxides' values were calculated beforehand in the DFT code, with the same PAW files. A threshold shift is the vacuum step of a blank, which is the same stack with a layer of HfO₂, less this stack's.", "check_against_measurements": "This method missed its check: for six elements, differences between mean shifts were 0.32 V off, where 0.25 was allowed and predicting no change gives 0.44. That supports a large change's direction, and not its size. The other quantities are unchecked. No measured shift was compared for Ce. No measured shift was compared for Po.", "limits": "There is no silicon channel, gate metal or fixed charge, and the layer was put at the interface by hand. The potentials have no explicit long-range electrostatics. PET-MAD's energies favour large dipoles more than r²SCAN's do, so it probably exaggerates differences between layers. The slab's free faces can set its gap. The melt's height is fixed by an assumed volume for each oxide, which the added thickness mostly repeats.", "note": "This is one small glass. Its step scatters from glass to glass by 0.6 to 1.2 V, depending on the layer, so only the mean of many is a prediction. A state's shares are as the DFT code divides it among the atoms, and another division would give other shares.", "zero_of_the_shifts": "The blank only adds HfO₂ to HfO₂, which should shift nothing, yet its vacuum step lies 0.26 ± 0.05 V from that of the stack with no layer, for an unknown cause. So the zero of these shifts is unsure by about that much, and those from the blank were mostly more negative than the measured ones.", "threshold_shift_of_all_cells_V": {"mean": -0.741, "standard_error": 0.06, "cells": 122, "mean_from_the_stack_with_no_layer": -0.474}, "r2SCAN": {"vacuum_step_hafnia_less_silica_eV": -1.121, "slab_gap_eV": 1.517, "highest_filled_state_shares": {"Si": 0.01, "O": 0.76, "Hf": 0.01, "Ce": 0.11, "Po": 0.1}, "lowest_empty_state_shares": {"Si": 0.0, "O": 0.05, "Hf": 0.0, "Ce": 0.94, "Po": 0.0}, "threshold_shift_V": -0.9, "largest_force_left_eV_per_angstrom": 0.443, "dopants": {"Ce": {"effective_coordination_number": 4.59, "oxygen_bond_angstrom": 2.203, "share_of_its_oxygens_on_Si": 0.33, "share_of_its_oxygens_on_Hf": 0.57}, "Po": {"effective_coordination_number": 4.17, "oxygen_bond_angstrom": 2.113, "share_of_its_oxygens_on_Si": 0.33, "share_of_its_oxygens_on_Hf": 0.47}}, "Si_O_Si_bridges": 39, "oxygens_on_one_Si": 19, "O_O_bonds": 0}, "structure_from_the_learned_potentials": {"cell_angstrom": [10.5, 10.5, 29.0], "elements": "Si O O Si O O Si O O O O O O O O O O O Si Si O Si O O O O Si Si O O Si O O Si Si O Si O Si Si O O O O Si Si O O O O O O O Si Si O O O Si Si Si O O Si O O O Si O O O Si O Hf Hf O Hf O O O Hf O O Hf O O O O O O Hf Hf Hf O O O O Hf O Hf Hf O O Hf Hf O O Hf O Hf Hf O Hf O Hf O Hf O O O O O Hf O O Hf O O O Hf O O O O O O O O O O O Hf O Hf O Ce O O O Ce O O O Po Po O Po O O O O O O Ce O O Ce Po", "tags": "110110010111001001101111011001000100010100000111100100100011011010001010111222122112212221121211222211121221122221121111221122121121211221221112111111111111111111111111", "positions_angstrom": [[1.231, 1.94, 13.804], [3.599, 6.808, 9.544], [6.627, 9.704, 5.244], [7.18, 0.342, 11.228], [8.61, 3.827, 12.046], [6.718, 4.893, 7.437], [4.509, 2.993, 8.15], [5.884, 2.934, 8.999], [7.6, 8.615, 7.535], [0.54, 1.359, 12.412], [4.418, 7.829, 11.674], [6.981, 10.382, 9.664], [5.556, 5.339, 5.1], [1.045, 4.351, 5.761], [4.057, 9.552, 9.625], [8.348, 3.036, 8.101], [1.243, 9.675, 5.374], [7.462, 4.832, 9.958], [0.02, 7.191, 11.692], [0.204, 8.68, 6.151], [2.56, 0.984, 13.913], [4.251, 5.351, 15.605], [5.118, 1.896, 14.22], [9.108, 6.382, 11.501], [4.457, 6.346, 7.22], [4.219, 6.922, 16.256], [4.553, 8.035, 10.092], [7.862, 9.688, 6.32], [9.864, 2.401, 6.064], [1.758, 3.623, 10.647], [4.021, 10.445, 8.26], [7.293, 3.114, 5.652], [2.915, 6.08, 5.127], [0.529, 3.418, 9.649], [3.371, 5.82, 8.282], [4.822, 3.277, 6.571], [7.117, 3.914, 8.681], [8.771, 0.466, 11.564], [1.555, 5.878, 6.016], [8.828, 4.931, 10.858], [3.652, 4.265, 8.7], [3.831, 10.454, 5.14], [1.917, 5.953, 7.598], [3.85, 1.557, 8.35], [6.113, 4.17, 6.099], [10.249, 0.926, 11.056], [6.131, 7.9, 9.634], [10.038, 4.694, 9.811], [0.307, 1.53, 15.07], [1.891, 1.73, 5.993], [5.171, 9.845, 7.278], [10.104, 2.168, 10.086], [8.015, 0.734, 6.809], [0.844, 2.901, 6.497], [9.196, 0.192, 18.925], [9.223, 9.119, 5.642], [2.683, 10.059, 7.424], [0.941, 3.118, 8.111], [10.425, 8.868, 9.371], [7.343, 8.867, 9.118], [2.395, 0.167, 5.938], [1.18, 6.303, 12.392], [10.154, 8.464, 12.625], [8.362, 2.306, 6.63], [0.38, 10.241, 10.139], [4.749, 7.971, 5.221], [0.517, 7.113, 5.759], [4.431, 6.442, 5.606], [8.839, 8.604, 9.678], [0.293, 8.938, 7.758], [6.419, 1.705, 11.644], [5.069, 9.499, 5.679], [7.844, 0.921, 19.653], [6.107, 2.206, 15.994], [3.908, 4.066, 18.512], [3.771, 9.019, 22.08], [4.888, 7.271, 22.369], [6.253, 0.268, 23.842], [5.131, 7.377, 20.215], [3.769, 5.524, 22.081], [4.886, 0.27, 22.367], [2.852, 5.865, 18.96], [7.706, 7.373, 20.006], [7.552, 9.013, 23.47], [3.771, 2.022, 22.079], [2.886, 8.614, 18.894], [9.021, 5.517, 22.081], [6.297, 2.014, 21.883], [8.696, 0.264, 23.892], [0.118, 9.541, 18.201], [0.656, 0.273, 16.63], [2.303, 9.018, 23.474], [0.966, 5.275, 19.601], [3.447, 3.772, 23.893], [4.523, 9.387, 14.128], [4.958, 2.33, 17.954], [8.696, 3.762, 23.891], [4.886, 3.772, 22.367], [8.701, 7.266, 23.898], [7.548, 2.013, 23.468], [6.621, 9.054, 19.818], [6.214, 0.274, 16.381], [1.523, 3.544, 13.987], [2.3, 2.02, 23.469], [7.351, 9.096, 16.6], [1.004, 3.77, 23.843], [9.022, 9.013, 22.08], [1.167, 9.008, 19.795], [7.584, 6.979, 16.836], [10.14, 7.265, 22.372], [10.136, 3.765, 22.368], [1.051, 9.009, 21.89], [7.551, 5.514, 23.47], [9.574, 4.884, 15.354], [6.64, 5.769, 19.915], [3.452, 7.272, 23.9], [6.76, 2.561, 19.312], [0.313, 7.175, 20.114], [5.198, 3.799, 20.172], [10.194, 0.149, 20.287], [6.299, 9.012, 21.886], [6.259, 7.266, 23.843], [0.988, 4.807, 15.831], [8.172, 9.451, 18.452], [6.254, 3.768, 23.841], [2.3, 5.52, 23.473], [9.04, 10.168, 16.121], [1.047, 2.014, 21.885], [10.421, 3.661, 20.264], [1.013, 1.953, 19.587], [6.298, 5.515, 21.885], [5.418, 5.541, 18.279], [1.049, 5.514, 21.887], [7.796, 4.255, 19.428], [2.015, 1.455, 17.69], [3.446, 0.271, 23.892], [9.02, 2.013, 22.077], [9.987, 1.424, 18.141], [1.009, 7.265, 23.848], [1.005, 0.27, 23.842], [5.146, 0.119, 20.088], [4.223, 7.245, 18.318], [2.269, 0.364, 19.969], [10.136, 0.264, 22.368], [7.419, 2.844, 17.392], [3.811, 0.209, 18.358], [7.718, 8.574, 14.578], [6.64, 5.893, 13.148], [3.754, 5.714, 14.112], [8.043, 5.001, 16.687], [2.543, 9.631, 16.476], [5.618, 8.797, 18.04], [0.576, 9.295, 15.015], [6.724, 3.55, 12.902], [9.307, 9.796, 14.002], [0.357, 4.855, 17.729], [4.352, 0.559, 12.97], [0.612, 7.671, 10.227], [4.285, 3.677, 12.089], [1.373, 6.695, 15.759], [6.558, 9.697, 12.2], [7.543, 2.85, 14.657], [2.34, 3.48, 19.55], [2.758, 4.818, 12.181], [5.615, 4.463, 15.747], [3.142, 4.474, 16.513], [5.978, 7.72, 13.2], [2.425, 8.247, 14.966]]}, "structure_after_r2SCAN": {"cell_angstrom": [10.5, 10.5, 29.0], "elements": "Si O O Si O O Si O O O O O O O O O O O Si Si O Si O O O O Si Si O O Si O O Si Si O Si O Si Si O O O O Si Si O O O O O O O Si Si O O O Si Si Si O O Si O O O Si O O O Si O Hf Hf O Hf O O O Hf O O Hf O O O O O O Hf Hf Hf O O O O Hf O Hf Hf O O Hf Hf O O Hf O Hf Hf O Hf O Hf O Hf O O O O O Hf O O Hf O O O Hf O O O O O O O O O O O Hf O Hf O Ce O O O Ce O O O Po Po O Po O O O O O O Ce O O Ce Po", "tags": "110110010111001001101111011001000100010100000111100100100011011010001010111222122112212221121211222211121221122221121111221122121121211221221112111111111111111111111111", "positions_angstrom": [[1.505, 1.372, 13.812], [3.635, 6.819, 9.535], [6.627, 9.704, 5.244], [7.392, 0.206, 11.247], [8.492, 3.594, 12.061], [6.718, 4.893, 7.437], [4.509, 2.993, 8.15], [5.877, 2.945, 9.01], [7.6, 8.615, 7.535], [0.819, 0.964, 12.369], [4.515, 7.926, 11.678], [7.148, 10.294, 9.68], [5.556, 5.339, 5.1], [1.045, 4.351, 5.761], [4.104, 9.552, 9.618], [8.348, 3.036, 8.101], [1.243, 9.675, 5.374], [7.529, 4.804, 9.946], [0.169, 6.842, 11.584], [0.204, 8.68, 6.151], [2.832, 0.424, 13.904], [4.518, 4.789, 15.5], [5.428, 1.272, 14.312], [9.158, 6.162, 11.582], [4.457, 6.346, 7.22], [4.564, 6.306, 16.195], [4.588, 8.033, 10.086], [7.862, 9.688, 6.32], [9.864, 2.401, 6.064], [1.884, 3.256, 10.611], [4.021, 10.445, 8.26], [7.293, 3.114, 5.652], [2.915, 6.08, 5.127], [0.59, 3.175, 9.679], [3.371, 5.82, 8.282], [4.822, 3.277, 6.571], [7.117, 3.914, 8.681], [8.971, 0.268, 11.613], [1.555, 5.878, 6.016], [8.814, 4.702, 10.951], [3.652, 4.265, 8.7], [3.831, 10.454, 5.14], [1.917, 5.953, 7.598], [3.85, 1.557, 8.35], [6.113, 4.17, 6.099], [10.448, 0.625, 11.047], [6.177, 7.849, 9.65], [10.103, 4.404, 10.012], [0.553, 0.896, 15.032], [1.891, 1.73, 5.993], [5.171, 9.845, 7.278], [10.27, 1.832, 10.032], [8.015, 0.734, 6.809], [0.844, 2.901, 6.497], [9.666, -0.767, 18.813], [9.223, 9.119, 5.642], [2.683, 10.059, 7.424], [0.941, 3.118, 8.111], [10.484, 8.617, 9.35], [7.416, 8.778, 9.123], [2.395, 0.167, 5.938], [1.308, 5.907, 12.251], [10.424, 8.202, 12.425], [8.362, 2.306, 6.63], [0.542, 9.901, 10.18], [4.749, 7.971, 5.221], [0.517, 7.113, 5.759], [4.431, 6.442, 5.606], [8.891, 8.396, 9.664], [0.293, 8.938, 7.758], [6.554, 1.499, 11.656], [5.069, 9.499, 5.679], [8.244, -0.199, 19.606], [6.535, 1.264, 16.059], [4.332, 3.195, 18.41], [4.22, 8.142, 21.968], [5.338, 6.394, 22.256], [6.702, -0.609, 23.729], [5.63, 6.46, 20.131], [4.219, 4.648, 21.968], [5.335, -0.607, 22.254], [3.376, 5.011, 18.93], [8.177, 6.437, 19.843], [8.001, 8.136, 23.357], [4.22, 1.145, 21.966], [3.364, 7.754, 18.788], [9.47, 4.64, 21.968], [6.747, 1.137, 21.77], [9.145, -0.613, 23.779], [0.606, 8.742, 18.082], [1.045, -0.442, 16.541], [2.752, 8.141, 23.361], [1.481, 4.423, 19.528], [3.896, 2.895, 23.78], [4.912, 8.816, 14.169], [5.19, 1.403, 17.735], [9.145, 2.885, 23.778], [5.335, 2.896, 22.254], [9.15, 6.389, 23.785], [7.998, 1.136, 23.355], [7.153, 8.197, 19.713], [6.73, -0.614, 16.281], [1.815, 2.961, 13.979], [2.75, 1.143, 23.356], [7.829, 8.168, 16.484], [1.454, 2.893, 23.73], [9.472, 8.136, 21.968], [1.631, 8.138, 19.679], [7.913, 6.157, 16.501], [10.589, 6.388, 22.26], [10.585, 2.888, 22.255], [1.501, 8.132, 21.777], [8.0, 4.638, 23.357], [10.047, 4.282, 15.283], [7.155, 4.807, 19.808], [3.902, 6.395, 23.787], [7.14, 1.548, 19.48], [0.793, 6.319, 19.997], [5.556, 2.861, 20.054], [10.656, -0.751, 20.181], [6.748, 8.135, 21.773], [6.708, 6.389, 23.73], [1.442, 4.281, 15.777], [8.712, 8.451, 18.307], [6.704, 2.892, 23.728], [2.75, 4.644, 23.36], [9.482, 9.36, 16.055], [1.497, 1.137, 21.772], [10.874, 2.821, 20.143], [1.408, 1.128, 19.5], [6.748, 4.638, 21.772], [5.926, 4.639, 18.138], [1.498, 4.637, 21.774], [8.18, 3.114, 19.895], [2.35, 0.707, 17.641], [3.896, -0.606, 23.779], [9.469, 1.136, 21.964], [10.308, 0.578, 18.088], [1.458, 6.388, 23.736], [1.454, -0.607, 23.73], [5.636, -0.665, 19.978], [4.74, 6.388, 18.285], [2.714, -0.492, 19.864], [10.586, -0.613, 22.255], [7.611, 2.146, 17.539], [4.186, -0.621, 18.289], [8.108, 7.974, 14.358], [6.414, 5.435, 12.774], [3.538, 5.128, 14.227], [8.247, 4.114, 16.248], [2.927, 8.974, 16.413], [6.128, 7.946, 17.965], [1.014, 8.738, 14.789], [6.614, 3.2, 13.029], [9.67, 9.326, 13.963], [0.956, 4.028, 17.649], [4.626, -0.031, 13.036], [0.627, 7.302, 10.06], [4.592, 3.325, 12.174], [1.666, 6.229, 15.952], [6.848, 9.506, 12.205], [7.825, 2.309, 14.859], [2.789, 2.621, 19.488], [2.837, 4.32, 12.21], [5.956, 4.104, 15.232], [3.616, 3.782, 16.452], [6.392, 7.412, 12.882], [2.785, 7.575, 14.962]]}, "run_times": ["melt and quench of 2 cells with the learned potential PET-MAD, 64 runs (168 atoms): 2,161 to 6,933 s each on 4 vCPUs (AMD EPYC, Intel Xeon).", "r²SCAN relaxation, 127 runs (168 atoms): 713 to 6,654 s each on 16 vCPUs (AMD EPYC, Intel Xeon).", "HSE06 single point, 4 runs (168 atoms): 959 to 1,657 s each on 16 vCPUs (AMD EPYC, Intel Xeon).", "r²SCAN relaxation, with no result as it passed its time limit: 21,604 s on 16 vCPUs (Intel Xeon)."]}